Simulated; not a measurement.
{"formula": "CuCl", "space_group": "F-43m", "property": "the optical frequencies, with the atoms that move in each", "method": {"name": "lattice dynamics at Γ, starting from the crystal as relaxed in B3LYP", "program": "our DFT code", "run_in": "B3LYP", "as_run": ["Our DFT code calculated the vibrations at Γ by perturbation theory in B3LYP, for the relaxed crystal."], "in_general": "The harmonic frequencies at the zone centre of the primitive cell are calculated in the ground state's own method and magnetic order, for a metal or an insulator. They leave out the longitudinal shift, anharmonicity and the rest of the zone, so they can't show that a crystal is stable. Against 15 or more crystals' measurements, r²SCAN's and HSE06's highest frequency was typically 2 or 3% off, more if soft. Our DFT code gives the force constants, or VASP the forces on displaced atoms, from which our own scripts take them. The scripts impose the crystal's symmetry and the acoustic sum rule, and find the modes."}, "notes": ["Our DFT code calculated the vibrations at Γ by perturbation theory in B3LYP, for the relaxed crystal."], "structure": {"cell": {"a": 5.545}, "sites": [["Cu", "4a", 0, 0, 0], ["Cl", "4c", 0.25, 0.25, 0.25]], "relaxed_in": "B3LYP", "starting_structure": "a measured one from the Crystallography Open Database"}, "values": {"lowest_optical_vibration_at_Γ_in_cm⁻¹": 124, "highest_vibration_at_Γ_without_the_longitudinal_shift_in_cm⁻¹": 124}, "notes_on_the_results": {"notes": ["Optical vibrations at Γ in cm⁻¹: 124 (×3). Its kinetic energy is 64% Cl and 36% Cu. In a polar crystal these are the transverse frequencies.", "Each element's frequency in cm⁻¹, if one of its atoms moved in every primitive cell, all in step, with the other atoms held, as a root mean square over sites and directions: Cu 74 and Cl 100. That leaves out the forces between an atom and its own copies, the nearest 3.9 Å away, so an atom that moved alone could be far faster. The root mean square of all the frequencies at Γ, with the three acoustic ones as zero, is 88 cm⁻¹."]}, "run_times": {"this_calculation": ["Our DFT code, B3LYP DFPT Γ-point phonons with their ground state (2 atoms, 1,024 k-points): 95 s on 16 vCPUs (Intel Xeon)."]}}